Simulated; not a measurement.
{"formula": "TiNi2Ir", "space_group": "P4/mmm", "property": "electric field gradients and quadrupole couplings", "method": {"name": "r²SCAN", "program": "our DFT code", "known_error": "These runs use our DFT code's usual PAW data, as the ground state did."}, "notes": ["The gradients are for atoms at rest. Vzz is the tensor's principal value of largest size. A coupling is the size of eQVzz/h, for the isotope's tabulated quadrupole moment Q (Stone, IAEA, INDC(NDS)-0833, 2021).", "Spin–orbit coupling is left out, which can move the gradients at and beside Ir. In our tests it moved some heavy elements' by next to nothing, and Bi's in Bi₂Se₃ by over half.", "The gradients are those of the magnetic state, whose order, uneven filling of the orbitals or slight distortion can give a site a gradient or an asymmetry that the structure's symmetry forbids. Where it makes a site's atoms differ, the largest is given. An NQR line leaves out the hyperfine field of that order, which would split it."], "caution": "Some of these results are doubtful; see the notes after them.", "values": {"sites": {"Ti": {"Vzz_1e21_V_per_m2": 1.92, "asymmetry": 0.0, "isotope": "49Ti", "quadrupole_coupling_size_MHz": 11.5, "highest_NQR_line_MHz": 2.46}, "Ni": {"Vzz_1e21_V_per_m2": 2.05, "asymmetry": 0.92, "isotope": "61Ni", "quadrupole_coupling_size_MHz": 8.02, "highest_NQR_line_MHz": 4.54}, "Ir": {"Vzz_1e21_V_per_m2": -15.1, "asymmetry": 0.0, "Vzz_axis": "along c", "isotope": "191Ir", "quadrupole_coupling_size_MHz": 298, "highest_NQR_line_MHz": 149}}}, "structure": {"cell": {"a": 3.64, "c": 3.766}, "sites": [["Ti", "1a", 0, 0, 0], ["Ni", "2e", 0, 0.5, 0.5], ["Ir", "1c", 0.5, 0.5, 0]], "relaxed_in": "r²SCAN", "starting_structure": "a calculated one from the Alexandria database"}, "ground_state": {"method": "r²SCAN", "program": "our DFT code", "energy_above_hull_meV_per_atom": 0, "magnetic_order": "ferromagnetic"}, "notes_on_the_results": {"notes": ["By Löwdin's projections in our DFT code, Ir's d orbitals hold 8.09 electrons, and dxy + dx²−y² − (dxz + dyz)/2 − dz² is +0.01, with z along the axis of Vzz. These counts move charge from anions to cations, so they compare only between sites with like neighbours, and to about 0.03 electron. A positive imbalance makes Vzz more positive, but uneven p orbitals, which aren't counted, often outweigh it.", "The gradient at Ir is less sure than the known error says.", "The gradient at Ni is less sure than the known error says. In our repeats of gradients over 0.3 × 10²¹ V/m² that passed our other checks, our DFT code's and VASP's sizes differed by over a quarter at 17 of 48 sites of Ni, against 4% of the sites of most other elements.", "At Ti and Ni, a coarser mesh of k-points may change the gradient by up to a quarter, or by 0.04 × 10²¹ V/m² where it is small.", "Where the asymmetry is near 1, Vzz's sign and axis say little.", "The remaining notes are on the crystal's structure and ground state.", "DFT often gives a metal weak moments that the real one lacks, so this one's may not be real."]}, "run_times": {"this_property": ["Our DFT code, r²SCAN single point with electric field gradients (4 atoms, 20,102 k-points, spin-polarised): 99 s on 16 vCPUs (Intel Xeon).", "Our DFT code, r²SCAN single point with electric field gradients on a coarser k-mesh as a check (4 atoms, 7,680 k-points, spin-polarised): 2.5 min on 4 vCPUs (Intel Xeon).", "Our DFT code, r²SCAN single point (4 atoms, 4,056 k-points, spin-polarised): 84 s on 4 vCPUs (AMD EPYC).", "Together these used 42 vCPU-minutes."]}}